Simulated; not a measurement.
{"formula": "RhIn3", "space_group": "Cmcm", "property": "electric field gradients and quadrupole couplings", "method": {"name": "r²SCAN", "program": "dft", "known_error": "In our tests on 74 crystals, 83 quadrupole couplings of various elements lay typically 10% from the measured ones, and within 25% four times in five, though small ones can be far off."}, "notes": ["The gradients are for atoms at rest. Vzz is the tensor's principal value of largest size. A coupling is the size of eQVzz/h, for the isotope's tabulated quadrupole moment Q (Stone, IAEA, INDC(NDS)-0833, 2021). A site's number counts its element's sites in the structure's order.", "Spin–orbit coupling is left out, which can move the gradients at and beside In. In our tests it moved some heavy elements' by next to nothing, and Bi's in Bi₂Se₃ by over half."], "caution": "Some of these results are doubtful; see the notes after them.", "values": {"sites": {"Rh": {"Vzz_1e21_V_per_m2": -3.7, "asymmetry": 0.9}, "In1": {"Vzz_1e21_V_per_m2": -18.7, "asymmetry": 0.75, "Vzz_axis": "along b (towards a neighbouring Rh)", "isotope": "115In", "quadrupole_coupling_size_MHz": 350, "highest_NQR_line_MHz": 55.5}, "In2": {"Vzz_1e21_V_per_m2": -5.46, "asymmetry": 0.7, "Vzz_axis": "at 47° to its shortest bond (to Rh)", "isotope": "115In", "quadrupole_coupling_size_MHz": 102, "highest_NQR_line_MHz": 16.3}}}, "structure": {"cell": {"a": 3.863, "b": 9.721, "c": 8.812}, "sites": [["Rh", "4c", 0, 0.2327, 0.25], ["In", "4c", 0, 0.9447, 0.25], ["In", "8f", 0, 0.3569, 0.5504]], "relaxed_in": "r²SCAN", "starting_structure": "a calculated one from the Alexandria database"}, "ground_state": {"method": "r²SCAN", "program": "dft", "energy_above_hull_meV_per_atom": 40, "magnetic_order": "none"}, "notes_on_the_results": {"notes": ["By Löwdin's projections, In1's p orbital along the axis of Vzz holds 0.74 electrons, and the two across it 0.52 each on average; In2's p orbital along the axis of Vzz holds 0.71 electrons, and the two across it 0.65 each on average. These counts move charge from anions to cations, so they compare only between sites with like neighbours, and to about 0.03 electron. In our tests such counts followed large changes of a gradient, but not always those of about 10%.", "At Rh, a coarser mesh of k-points may change the gradient by up to a quarter, or by 0.04 × 10²¹ V/m² where it is small.", "Where the asymmetry is near 1, Vzz's sign and axis say little.", "The remaining notes are on the crystal's structure and ground state.", "The crystal lies 40 meV per atom above another structure of this formula, one from the Materials Project in space group P4_2/mnm."]}, "run_times": {"this_property": ["r²SCAN single point with electric field gradients, 2 runs (8 atoms): 8 s (1,176 k-points) and 9 s (2,520 k-points) on 16 vCPUs (AMD EPYC).", "r²SCAN single point (8 atoms, 600 k-points): 48 s on 4 vCPUs (Intel Xeon).", "Together these used 7.7 vCPU-minutes."]}}